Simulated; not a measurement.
{"formula": "Sr2Zn(BO3)2", "space_group": "C2/m", "property": "infrared spectrum", "method": {"name": "r²SCAN, from the harmonic vibrations at Γ and the Born charges", "program": "dft", "known_error": "In our tests of r²SCAN on 200 measured infrared and Raman lines of 41 crystals, half of the frequencies were within 1.6% and nine in ten within 7%, soft ones worst, but no intensity was compared with a measurement."}, "notes": ["By symmetry, the optical modes are 9Ag + 6Bg, seen in Raman spectra alone; and 6Au + 9Bu, seen in infrared spectra alone.", "Only a few kinds of bond are examined in naming a mode's motion, so it may also stretch others.", "The lines are at their harmonic, transverse frequencies. Stability away from Γ wasn't calculated. Intensities are areas, averaged over directions and for a mole of the formula as it's written. A relative one has the largest as 100, and is null where symmetry forbids the line. Brackets give the direction of the field that is absorbed. Only the main shares of the kinetic energy are given.", "The remaining notes are on the crystal's structure and ground state.", "The gap in r²SCAN is typically 20 to 30% too narrow, by our tests."], "caution": "Some of these results are doubtful; see the notes after them.", "structure": {"cell": {"a": 9.151, "b": 5.118, "c": 6.075, "beta": 117.88}, "sites": [["Sr", "4i", 0.2071, 0, 0.6866], ["Zn", "2a", 0, 0, 0], ["B", "4i", 0.4432, 0, 0.2366], ["O", "4i", 0.2772, 0, 0.1628], ["O", "8j", 0.0299, 0.2677, 0.2727]], "relaxed_in": "r²SCAN", "starting_structure": "a calculated one from the Open Quantum Materials Database"}, "values": {"infrared_active_lines": 15, "strongest_line_cm-1": 1265, "its_intensity_km_per_mol": 2499, "total_intensity_km_per_mol": 7745, "highest_polar_longitudinal_frequency_cm-1": 1387, "lines": [{"frequency_cm-1": 111, "symmetry": "Bg", "relative_intensity": null, "raman_active": true, "kinetic_energy": "Sr 53%, O 44%"}, {"frequency_cm-1": 121, "symmetry": "Ag", "relative_intensity": null, "raman_active": true, "kinetic_energy": "Sr 67%, O 27%"}, {"frequency_cm-1": 122, "symmetry": "Bu (⊥ b)", "relative_intensity": 7, "raman_active": false, "kinetic_energy": "Zn 79%"}, {"frequency_cm-1": 148, "symmetry": "Ag", "relative_intensity": null, "raman_active": true, "kinetic_energy": "Sr 90%"}, {"frequency_cm-1": 152, "symmetry": "Au (∥ b)", "relative_intensity": 3, "raman_active": false, "kinetic_energy": "Sr 44%, Zn 44%"}, {"frequency_cm-1": 159, "symmetry": "Bg", "relative_intensity": null, "raman_active": true, "kinetic_energy": "O 57%, Sr 42%"}, {"frequency_cm-1": 165, "symmetry": "Bu (⊥ b)", "relative_intensity": 11, "raman_active": false, "kinetic_energy": "Sr 50%, O 27%, Zn 18%"}, {"frequency_cm-1": 195, "symmetry": "Au (∥ b)", "relative_intensity": 9, "raman_active": false, "kinetic_energy": "O 81%, Zn 17%", "motion": "turns BO₃ groups"}, {"frequency_cm-1": 205, "symmetry": "Bu (⊥ b)", "relative_intensity": 23, "raman_active": false, "kinetic_energy": "O 49%, Sr 40%"}, {"frequency_cm-1": 207, "symmetry": "Bg", "relative_intensity": null, "raman_active": true, "kinetic_energy": "O 87%", "motion": "shifts BO₃ groups"}, {"frequency_cm-1": 212, "symmetry": "Ag", "relative_intensity": null, "raman_active": true, "kinetic_energy": "O 53%, Sr 40%"}, {"frequency_cm-1": 226, "symmetry": "Bg", "relative_intensity": null, "raman_active": true, "kinetic_energy": "O 96%", "motion": "turns BO₃ groups"}, {"frequency_cm-1": 238, "symmetry": "Bu (⊥ b)", "relative_intensity": 10, "raman_active": false, "kinetic_energy": "O 50%, Zn 44%"}, {"frequency_cm-1": 241, "symmetry": "Au (∥ b)", "relative_intensity": 20, "raman_active": false, "kinetic_energy": "O 75%, Zn 15%"}, {"frequency_cm-1": 259, "symmetry": "Ag", "relative_intensity": null, "raman_active": true, "kinetic_energy": "O 91%", "motion": "turns BO₃ groups"}, {"frequency_cm-1": 282, "symmetry": "Bu (⊥ b)", "relative_intensity": 8, "raman_active": false, "kinetic_energy": "O 77%, Zn 20%", "motion": "turns BO₃ groups"}, {"frequency_cm-1": 342, "symmetry": "Au (∥ b)", "relative_intensity": 4, "raman_active": false, "kinetic_energy": "O 94%", "motion": "turns BO₃ groups"}, {"frequency_cm-1": 348, "symmetry": "Ag", "relative_intensity": null, "raman_active": true, "kinetic_energy": "O 83%, B 17%", "motion": "shifts BO₃ groups"}, {"frequency_cm-1": 568, "symmetry": "Au (∥ b)", "relative_intensity": 0, "raman_active": false, "kinetic_energy": "O 90%", "motion": "bends BO₃ groups"}, {"frequency_cm-1": 573, "symmetry": "Bg", "relative_intensity": null, "raman_active": true, "kinetic_energy": "O 92%", "motion": "bends BO₃ groups"}, {"frequency_cm-1": 589, "symmetry": "Ag", "relative_intensity": null, "raman_active": true, "kinetic_energy": "O 92%", "motion": "bends BO₃ groups"}, {"frequency_cm-1": 605, "symmetry": "Bu (⊥ b)", "relative_intensity": 2, "raman_active": false, "kinetic_energy": "O 90%", "motion": "bends BO₃ groups"}, {"frequency_cm-1": 734, "symmetry": "Bu (⊥ b)", "relative_intensity": 14, "raman_active": false, "kinetic_energy": "B 81%, O 19%", "motion": "bends BO₃ groups"}, {"frequency_cm-1": 786, "symmetry": "Ag", "relative_intensity": null, "raman_active": true, "kinetic_energy": "B 79%, O 21%", "motion": "bends BO₃ groups"}, {"frequency_cm-1": 934, "symmetry": "Bu (⊥ b)", "relative_intensity": 0, "raman_active": false, "kinetic_energy": "O 100%", "motion": "stretches B–O symmetrically"}, {"frequency_cm-1": 943, "symmetry": "Ag", "relative_intensity": null, "raman_active": true, "kinetic_energy": "O 100%", "motion": "stretches B–O symmetrically"}, {"frequency_cm-1": 1171, "symmetry": "Bg", "relative_intensity": null, "raman_active": true, "kinetic_energy": "B 76%, O 24%", "motion": "stretches B–O antisymmetrically"}, {"frequency_cm-1": 1209, "symmetry": "Au (∥ b)", "relative_intensity": 99, "raman_active": false, "kinetic_energy": "B 77%, O 23%", "motion": "stretches B–O antisymmetrically"}, {"frequency_cm-1": 1254, "symmetry": "Ag", "relative_intensity": null, "raman_active": true, "kinetic_energy": "B 76%, O 24%", "motion": "stretches B–O antisymmetrically"}, {"frequency_cm-1": 1265, "symmetry": "Bu (⊥ b)", "relative_intensity": 100, "raman_active": false, "kinetic_energy": "B 75%, O 25%", "motion": "stretches B–O antisymmetrically"}]}, "ground_state": {"method": "r²SCAN", "program": "dft", "energy_above_hull_meV_per_atom": 10, "magnetic_order": "none"}, "notes_on_the_results": {"notes": ["The second strongest line, at 1209 cm⁻¹, is 99% as strong as the strongest, so a small error could make them change places.", "The Born charges, as means over directions and each element's atoms, are 2.52 for Sr, 2.40 for Zn, 2.01 for B and −1.91 for O. A line's dipole needn't follow from the mean Born charges, since their principal values run from 0.58 to 2.73 for B and from −2.71 to −1.29 for O."]}, "run_times": {"this_property": ["r²SCAN DFPT Γ-point phonons, permittivity and Born charges with their ground state (11 atoms, 72 k-points, further k-points of its own for the field's response): 17 s on 16 vCPUs (Intel Xeon)."]}}